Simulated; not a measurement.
{"formula": "RbLi2NbS4", "space_group": "I-42m", "property": "spin–orbit splittings at the band edges", "method": {"name": "r²SCAN with spin–orbit coupling", "program": "dft", "known_error": "In our tests on 11 semiconductors with no atom heavier than tellurium, r²SCAN's split-off energies were typically 5% under the measured ones (in Carrier and Wei, arXiv:cond-mat/0403409), while its gaps are usually too narrow, and its spin splittings have had only one test against measurement (Sakano et al., arXiv:1205.3005)."}, "notes": ["The bands, and so the gap, were made self-consistent with spin–orbit coupling, with no atom moved.", "Coordinates of k are in the reciprocal axes of the conventional cell.", "The remaining notes are on the crystal's structure and ground state.", "The gap in r²SCAN+rVV10 is typically 20 to 30% too narrow, by our tests."], "values": {"r²SCAN_gap_without_the_coupling_eV": 2.44, "r²SCAN_gap_with_the_coupling_eV": 2.43, "valence_top_at": "near k = (0.04, 0.04, 1)", "conduction_bottom_at": "zone-boundary point k = (0, 0, 1)", "valence_spin_splitting_meV": 12, "conduction_spin_splitting_meV": 0, "conduction_spin_splitting_coefficient_α_eV_Å": "under 0.05"}, "structure": {"cell": {"a": 6.74, "c": 8.549}, "sites": [["Rb", "2a", 0, 0, 0], ["Li", "4d", 0, 0.5, 0.25], ["Nb", "2b", 0, 0, 0.5], ["S", "8i", 0.1935, 0.1935, 0.3426]], "relaxed_in": "r²SCAN+rVV10", "starting_structure": "a calculated one from the Alexandria database"}, "ground_state": {"method": "r²SCAN+rVV10", "program": "dft", "energy_above_hull_meV_per_atom": 48, "magnetic_order": "none"}, "notes_on_the_results": {"notes": ["Without the coupling, neither edge is a threefold level that lies clear of the other bands, so no split-off energy is given.", "Spins at the valence edge: the band's two branches lie 12 meV apart. The edge lies 0.055 Å⁻¹ from the zone-boundary point k = (0, 0, 1), where time reversal makes them meet, and 9.0 meV higher than the band there. At that point the level is fourfold, or nearly, so no one linear coefficient describes it. In the directions that were tried, a step of 0.004 Å⁻¹ parts the two levels nearest the gap as an α of up to 0.16 eV Å would, which doesn't count.", "Spins at the conduction edge: the band's two branches lie within 1 meV of each other. Near the zone-boundary point k = (0, 0, 1) they have no splitting that is linear in k, or one with a coefficient under 0.05 eV Å. The fit gives about 0.006, which is too small to be resolved here."]}, "run_times": {"this_property": ["r²SCAN single point, 2 runs (8 atoms): 8 s (75 k-points) and 13 s (192 k-points) on 4 vCPUs (Intel Xeon).", "r²SCAN single point with band energies, 3 runs (8 atoms, 75 k-points): from 11 s (bands at 12 k-points) to 15 s (bands at 30 k-points) on 4 vCPUs (Intel Xeon), summing to 41 s.", "r²SCAN+SOC single point with band energies (8 atoms, 75 k-points, with a search for the band edges over many further k-points): 16 s on 16 vCPUs (Intel Xeon).", "Together these used 8.4 vCPU-minutes."]}}